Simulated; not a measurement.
{"formula": "SrTcCl6", "space_group": "R-3", "property": "refractive index and optical absorption", "method": {"name": "r²SCAN+rVV10 by independent particles, moved to HSE06's gap, without excitons, local fields, phonons or spin–orbit coupling", "program": "dft", "known_error": "We have no test on magnets, and in our tests on 54 other crystals with direct gaps over 1.2 eV, it missed the refractive index measured below the gap by 3% on average."}, "notes": ["In a magnet one shift for all transitions is crude, and those within an ion's own shell, which colour many such crystals, are missing.", "The onsets share the error of HSE06's gap. In our one test on a magnet of a 4d or 5d metal HSE06's gap was about 2 eV wider than the measured one, and in 44 magnetic insulators of 3d metals it missed by 0.7 eV on average.", "The remaining notes are on the crystal's structure and ground state.", "Without a U, the gap in r²SCAN+rVV10 of a compound with moments on an open d shell can be several times too narrow.", "r²SCAN+rVV10 can choose the wrong magnetic order, or give one to a crystal that really has none."], "caution": "Some of these results are doubtful; see the notes after them.", "values": {"refractive_index_at_long_wavelengths": 1.97, "electronic_permittivity": 3.87, "refractive_index_at_589_nm": 2.05, "birefringence_at_long_wavelengths": 0.004, "birefringence_at_589_nm": 0.007, "abbe_number": 14, "onset_of_direct_absorption_at_1_per_μm_eV": 3.19, "onset_above_band_gap_eV": 0.12, "onset_of_direct_absorption_at_10_per_μm_eV": 3.37, "direct_absorption_at_589_nm_per_μm": 0, "efficiency_of_an_ideal_solar_cell_0.5_μm_thick_by_direct_absorption_percent": 2.5}, "structure": {"cell": {"a": 6.369, "c": 17.819}, "sites": [["Sr", "3a", 0, 0, 0], ["Tc", "3b", 0, 0, 0.5], ["Cl", "18f", 0.0105, 0.3861, 0.0909]], "relaxed_in": "r²SCAN+rVV10", "starting_structure": "a calculated one from the Alexandria database"}, "ground_state": {"method": "r²SCAN+rVV10", "program": "dft", "energy_above_hull_meV_per_atom": 25, "magnetic_order": "antiferromagnetic"}, "notes_on_the_results": {"notes": ["Every transition is moved up by 1.15 eV, which makes the least direct gap 3.13 eV, as in HSE06. The band gap in HSE06 is 3.08 eV, and without phonons nothing is absorbed between the two.", "The transition across r²SCAN+rVV10's least direct gap is forbidden or nearly so: its Kane energy 2|p|²/m is under 0.01 eV. The first transition at that point whose mean Kane energy is 1 eV or more lies 1.20 eV higher.", "Some polarisation reaches 1 per μm at 3.17 eV, and at 3.28 eV all of them do, a spread of 0.11 eV. By axis, it is first reached at 3.20 eV across c and 3.18 eV along c.", "Up to 10 eV, the mean ε₂, smoothed by 0.1 eV, has 5 peaks, of which the lowest in energy and the most prominent are 1.3 at 3.4 eV, 3.4 at 4.2 eV, 3.2 at 5.9 eV and 3.9 at 7.6 eV.", "Sunlight (AM1.5G) offers 1.5 mA/cm² above the band gap of 3.08 eV, of which a film 500 nm thick on a mirror, with no reflection at its front, absorbs 1.0. With only the radiative loss of a perfect absorber with that gap, a film's efficiency would be 2.5%.", "The order of its spins splits polarisations that the given structure makes alike, so the spread of the onsets is unsure, and the birefringence may owe something to that order."]}, "run_times": {"this_property": ["HSE06 single point with band energies (16 atoms, 18 k-points, bands at 8 k-points, spin-polarised): 93 s on 16 vCPUs (Intel Xeon).", "r²SCAN+rVV10 single point with independent-particle optics (16 atoms, 108 k-points, 163 bands, k·p interpolation between the k-points, spin-polarised): 2.5 min on 16 vCPUs (Intel Xeon).", "r²SCAN+rVV10 single point with independent-particle optics (16 atoms, 108 k-points, 1 k-point for the optics, 49 empty bands, spin-polarised): 95 s on 16 vCPUs (Intel Xeon).", "Together these used 89 vCPU-minutes."]}}